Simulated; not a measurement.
{"formula": "IrSbSe", "space_group": "P2_13", "property": "band gap", "method": {"name": "HSE06, without phonons or spin–orbit coupling, but for the values that name the coupling", "program": "dft", "known_error": "In our tests on nine compounds of Pd, Pt or Ir without moments, none an oxide, fluoride or chloride, HSE06 missed the measured gap by 0.3 eV on average, either way."}, "notes": ["In our tests on eight semiconductors of Ru or Ir, HSE06's gaps were 0.3 eV wider than measured on average, and r²SCAN's were the nearer in six.", "HSE06's band edges were sought on its k-mesh, at points where the ground state's bands lie at or near their edges, and where its own levels pointed to a narrower gap. So a place that symmetry doesn't fix is usually taken from those bands, and is only rough.", "The change that spin–orbit coupling makes to the gap is from HSE06 made self-consistent with it.", "Coordinates of k are in the reciprocal axes of the conventional cell."], "structure": {"cell": {"a": 6.229}, "sites": [["Ir", "4a", 0.254, 0.254, 0.254], ["Sb", "4a", 0.626, 0.626, 0.626], ["Se", "4a", 0.8703, 0.8703, 0.8703]], "relaxed_in": "r²SCAN", "starting_structure": "a calculated one from the Materials Project"}, "values": {"band_gap_eV": 1.91, "gap_type": "indirect", "valence_top_at": "near k = (0.38, 0.35, 0)", "conduction_bottom_at": "near k = (0.15, 0.15, 0)", "least_direct_gap_eV": 2.06, "least_direct_gap_at": "near k = (0.33, 0.29, 0)", "band_gap_with_spin_orbit_eV": 1.82, "least_direct_gap_with_spin_orbit_eV": 1.96}, "ground_state": {"method": "r²SCAN", "program": "dft", "energy_above_hull_meV_per_atom": 0, "band_gap_eV": 1.48, "band_gap_with_spin_orbit_eV": 1.41, "magnetic_order": "none"}, "run_times": {"this_property": ["HSE06 single point with band energies, 2 runs (12 atoms, bands at 4 k-points): 27 s (3×3×3 k-mesh) and 45 s (54 k-points) on 16 vCPUs (AMD EPYC).", "HSE06+SOC single point with band energies (12 atoms, 3×3×3 k-mesh, bands at 4 k-points): 2.9 min on 32 vCPUs (AMD EPYC).", "Together these used 1.8 vCPU-hours."]}}